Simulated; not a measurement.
{"formula": "Y2Ti2O7", "space_group": "C2/m", "property": "Seebeck coefficient against doping and temperature", "of": {"carriers": "electrons"}, "method": {"name": "Boltzmann equation at a constant relaxation time, on HSE06's bands with spin–orbit coupling, as our own script fitted them to its levels and r²SCAN's", "program": "The DFT code and BoltzTraP2 26.3.1", "known_error": "In our only tests with gaps over 1 eV in r²SCAN, on three oxides and TiCoSb, whose gaps reach 2.2 eV, it fell short of all 14 measured coefficients, typically by a third."}, "notes": ["BoltzTraP2 interpolated the bands from 197 k-points that symmetry leaves distinct, and misses further points near the edges by about 2 meV.", "Each mass is that of one parabolic band with as many electrons and the same conductivity or Seebeck coefficient.", "The values without an axis are for grains of all orientations side by side. In so low a symmetry the axes are the conductivity's principal ones, which are found anew at each doping and temperature.", "While one sign of carrier conducts, the coefficient depends on how the relaxation time changes with energy, and not on its length. The second set of values has scattering in proportion to the density of states, which in doped crystals missed measurements by more, nearly always falling short, and sometimes had the wrong sign.", "Doping only moves the Fermi level in the static crystal's bands, which is crude at 10²¹ per cm³. Phonon drag and polarons are left out, and whether the crystal can be so doped or so heated isn't calculated.", "The remaining notes are on the crystal's structure and ground state.", "In a wide-gap oxide of Ti, V, Nb, Ta, Mo or W, the gap in r²SCAN is typically 0 to 15% below the measured edge of absorption, by our tests."], "caution": "Some of these results are doubtful; see the notes after them.", "values": {"net_doping_per_cm3": [1e+18, 1e+19, 1e+20, 1e+21], "seebeck_coefficient_microvolt_per_K": {"300 K": [-810, -611, -413, -216], "600 K": [-862, -663, -465, -266], "900 K": [-881, -683, -484, -284]}, "seebeck_coefficient_with_scattering_by_density_of_states_microvolt_per_K": {"300 K": [-777, -579, -381, -190], "600 K": [-876, -678, -480, -286], "900 K": [-940, -742, -544, -348]}, "seebeck_coefficient_by_axis_microvolt_per_K": {"best conducting": {"300 K": [-813, -615, -416, -221], "600 K": [-870, -672, -473, -275], "900 K": [-886, -687, -489, -289]}, "second": {"300 K": [-804, -605, -407, -211], "600 K": [-856, -658, -459, -260], "900 K": [-877, -678, -480, -280]}, "third": {"300 K": [-810, -611, -413, -214], "600 K": [-852, -654, -455, -255], "900 K": [-875, -677, -479, -279]}}, "conductivity_over_relaxation_time_1e18_per_ohm_m_s": {"300 K": [0.0034, 0.034, 0.33, 3.0], "600 K": [0.002, 0.02, 0.2, 1.9], "900 K": [0.0015, 0.015, 0.15, 1.5]}, "conductivity_over_relaxation_time_by_axis_1e18_per_ohm_m_s": {"best conducting": {"300 K": [0.0046, 0.046, 0.46, 4.2], "600 K": [0.003, 0.03, 0.3, 2.8], "900 K": [0.0023, 0.023, 0.23, 2.3]}, "second": {"300 K": [0.0028, 0.028, 0.28, 2.5], "600 K": [0.0016, 0.016, 0.16, 1.6], "900 K": [0.0012, 0.012, 0.12, 1.2]}, "third": {"300 K": [0.0026, 0.026, 0.26, 2.4], "600 K": [0.0015, 0.015, 0.15, 1.4], "900 K": [0.0011, 0.011, 0.11, 1.0]}}, "fermi_level_above_the_conduction_band_bottom_eV": {"300 K": [-0.2, -0.14, -0.08, -0.02], "600 K": [-0.44, -0.32, -0.2, -0.08], "900 K": [-0.7, -0.52, -0.34, -0.15]}, "conductivity_mass_in_electron_masses": {"300 K": [8.4, 8.4, 8.5, 9.2], "600 K": [14, 14, 14, 15], "900 K": [18, 18, 18, 19]}, "seebeck_mass_in_electron_masses": {"300 K": [12, 12, 12, 11], "600 K": [8.7, 8.7, 8.6, 8.4], "900 K": [6.7, 6.7, 6.7, 6.5]}, "highest_power_factor_over_relaxation_time_1e10_W_per_m_K2_s": {"300 K": 14, "600 K": 14, "900 K": 12}, "doping_at_that_power_factor_per_cm3": {"300 K": 1e+21, "600 K": 1e+21, "900 K": 1e+21}, "seebeck_coefficient_at_that_power_factor_microvolt_per_K": {"300 K": -216, "600 K": -266, "900 K": -284}, "gap_of_these_bands_eV": 5.66}, "structure": {"cell": {"a": 6.768, "b": 9.361, "c": 5.218, "beta": 101.17}, "sites": [["Y", "4g", 0, 0.3098, 0], ["Ti", "4i", 0.2449, 0, 0.4027], ["O", "2c", 0, 0, 0.5], ["O", "4i", 0.4219, 0, 0.7226], ["O", "8j", 0.2337, 0.1626, 0.2082]], "relaxed_in": "r²SCAN", "starting_structure": "a calculated one from the Alexandria database"}, "ground_state": {"method": "r²SCAN", "program": "dft", "energy_above_hull_meV_per_atom": 43, "magnetic_order": "none"}, "notes_on_the_results": {"notes": ["The electrons are so heavy that they may hop rather than move in bands, which the calculation assumes.", "The bands are r²SCAN's, corrected by a fit to HSE06's own levels at 56 k-points. Near the edges the fit misses a point that is left out of it by about 3 meV, on average.", "The bands have a gap of 5.66 eV, against a gap of 4.39 eV in r²SCAN with spin–orbit coupling.", "Within 0.3 eV of their bottom, the conduction bands have minima at the zone-boundary point k = (0.5, 0.5, 0) (one valley), at Γ (one valley), at the zone-boundary point k = (0, 1, 0.5) (one valley, 0.02 eV higher), at a point near k = (0.47, 0, −0.07) (2 valleys, 0.05 eV higher) and further off at other points. Here k is in the reciprocal axes of the conventional cell. Valleys with a barrier of under 15 meV between them count as one.", "The highest power factor is sought among the dopings of 10¹⁷ to 10²¹ per cm³ that give the coefficient the carriers' own sign, and leave the Fermi level within 0.5 eV of the gap. At 300, 600 and 900 K it is still rising at one of those limits.", "The remaining notes are on the crystal's structure and ground state.", "The crystal lies 43 meV per atom above another structure of this formula, one built by analogy with a form of Nd₂Ti₂O₇, in space group P2_1.", "Another structure of this formula, a measured one (COD 4030878) in space group Fd-3m, lies 34 meV per atom below the crystal."]}, "run_times": {"this_property": ["r²SCAN+SOC single point with band energies, 4 runs (11 atoms, 64 k-points): from 8 s (bands at 11 k-points) to 25 s (bands at 136 k-points) on 16 vCPUs (AMD EPYC), summing to 59 s.", "Gaussian-process model of a hybrid's correction to the bands, 3 runs: 1 to 2 s each on 4 vCPUs (Intel Xeon), summing to 5 s.", "HSE06+SOC single point with band energies, 2 runs (11 atoms, 24 k-points, light settings): 73 s (bands at 25 k-points) and 84 s (bands at 20 k-points) on 16 vCPUs (AMD EPYC).", "BoltzTraP2, band interpolation and Boltzmann transport (11 atoms, 13 bands, 197 irreducible k-points): 6 s on 4 vCPUs (Intel Xeon).", "BoltzTraP2, band interpolation and search for valleys (11 atoms, 13 bands, 197 irreducible k-points): 2 s on 4 vCPUs (Intel Xeon).", "Together these used 58 vCPU-minutes."]}}